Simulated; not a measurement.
{"formula": "Ca5Ge3O11", "space_group": "P-1", "property": "point defect", "of": {"defect": "Sb on Ge's site", "site": ["Ge", "2i", 0.2059, 0.2142, 0.0159]}, "method": {"name": "HSE06 supercell at one k-point, with the atoms held where r²SCAN left them after a search in PBEsol, and corrected for its size", "program": "VASP 6.6.1, with our DFT code for the band gap and the permittivities, and pydefect 0.10.1 for the correction", "known_error": "Twenty donors' levels were 0.13 eV from measured ones on average, but the eight deeper than 0.1 eV were 0.3 off and the worst 1.2."}, "notes": ["Only the nearest neighbours are listed, so longer bonds may be left out.", "The remaining notes are on the crystal's structure and ground state.", "The gap in r²SCAN is typically 20 to 30% too narrow, by our tests."], "caution": "Some of these results are doubtful; see the notes after them.", "values": {"host_band_gap_eV": 5.19, "stable_charges": [1, -1], "transition_levels": [{"charges": "+1/-1", "above_valence_band_eV": 3.23, "below_conduction_band_eV": 1.96}]}, "structure": {"cell": {"a": 6.96, "b": 6.981, "c": 11.019, "alpha": 85.45, "beta": 84.47, "gamma": 77.53}, "sites": [["Ca", "2i", 0.0032, 0.0325, 0.2431], ["Ca", "2i", 0.0747, 0.4506, 0.7536], ["Ca", "2i", 0.2887, 0.7009, 0.0044], ["Ca", "2i", 0.318, 0.6743, 0.4931], ["Ca", "2i", 0.4596, 0.0947, 0.7681], ["Ge", "2i", 0.1939, 0.1828, 0.4636], ["Ge", "2i", 0.2059, 0.2142, 0.0159], ["Ge", "2i", 0.4542, 0.4263, 0.2675], ["O", "2i", 0.0107, 0.6859, 0.8946], ["O", "2i", 0.0251, 0.7118, 0.6051], ["O", "2i", 0.1319, 0.1533, 0.8766], ["O", "2i", 0.1645, 0.1579, 0.621], ["O", "2i", 0.248, 0.5779, 0.2117], ["O", "2i", 0.2834, 0.9664, 0.3873], ["O", "2i", 0.2924, 0.9941, 0.1025], ["O", "2i", 0.3658, 0.3414, 0.4237], ["O", "2i", 0.3742, 0.3612, 0.9633], ["O", "2i", 0.3991, 0.7788, 0.7956], ["O", "2i", 0.4085, 0.4274, 0.6696]], "relaxed_in": "r²SCAN", "starting_structure": "a measured one from the Crystallography Open Database"}, "ground_state": {"method": "r²SCAN", "program": "our DFT code", "energy_above_hull_meV_per_atom": 10, "magnetic_order": "none"}, "notes_on_the_results": {"notes": ["Charges from +1 to −1 were calculated, in a supercell of 114 atoms whose images lie 10.9 Å apart. There, at one mean-value k-point, away from Γ, VASP relaxed 13 defect structures with PBEsol, and then, with r²SCAN, the best at each charge that the defect held. A relaxation stops, often at its first step in the second functional, once it is predicted to gain under 4 meV more in the first or 8 meV in the second, and that gain is counted. One that runs out of steps may have up to 50 meV left. The size correction (after Kumagai and Oba) uses a static permittivity of 8.8 to 12.8 by axis. Of three sites it is on the one that is lowest at a charge of +1, by 0.00 and 0.96 eV in PBEsol. Its other charges were started only there, and on another site its levels may differ.", "VASP then ran HSE06 on three of the defect's structures and on the perfect cell, with the atoms held. Those are the states that were stable in r²SCAN or might become so, and the hybrid hasn't tested any other charge. The valence-band top is the perfect cell's highest level, moved by r²SCAN's step from its k-point to the true top, and the gap of 5.2 eV is HSE06's by our DFT code.", "As the Fermi level rises through the gap, the defect's charge goes from +1 to −1. (+1/−1) lies 3.23 eV above the valence-band top and 1.96 eV below the conduction-band bottom. It takes more than one electron at once (negative U), and there the charge 0 lies 0.44 eV higher.", "Counting from the valence-band top, the study from r²SCAN's energies, in the same gap, has (+1/−1) at 3.15 eV.", "At a charge of +1, it has 4 O at 1.89 to 1.94 Å, where Ge had 4 O at 1.75 to 1.78 Å, and lies 0.3 Å off the site, and one O atom has moved 0.9 Å towards the defect's site. At a charge of −1, it has 3 O at 1.99 Å, where Ge had 4 O at 1.75 to 1.78 Å (of which 1 O is now 2.50 Å away), and lies 0.3 Å off the site, and one O atom has moved 0.9 Å away from the defect's site.", "At a charge of −1, HSE06 leaves a force of 1.0 eV/Å, net of any in the perfect cell, on an atom, so that state might gain up to some tenths of an eV by relaxing.", "HSE06 often makes so wide a gap too narrow, by a few tenths of an eV or, in the widest, by over 2 eV, so levels may lie further from one edge or both than is given, and one just inside the true gap may be missed."]}, "run_times": {"this_property": ["Our DFT code, r²SCAN single point (38 atoms, 18 k-points): 9 s on 16 vCPUs (AMD EPYC).", "Our DFT code, HSE06 single point with band energies (38 atoms, 12 k-points, bands at 2 k-points): 4.3 min on 16 vCPUs (AMD EPYC).", "Our DFT code, r²SCAN single point with band energies (38 atoms, 48 k-points, bands at 4 k-points): 20 s on 16 vCPUs (AMD EPYC).", "Our DFT code, r²SCAN DFPT Γ-point phonons, permittivity and Born charges with their ground state (38 atoms, 18 k-points, further k-points of its own for the field's response): 2.5 min on 16 vCPUs (AMD EPYC).", "pydefect, finite-size charge corrections, 14 runs: 2 to 4 s each on 4 vCPUs, summing to 38 s.", "Its runs, timed or not, include those on the perfect crystal, and the semilocal search for the defect's structures."]}}